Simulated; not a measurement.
{"formula": "Tl3NpI8", "space_group": "C222", "property": "relaxed structure and formation energy", "method": {"name": "r²SCAN+U (U = 1 eV on Np)", "program": "dft", "known_error": "On 18 oxides and halides of Np and Pu in our tests, each left out of the fit of its elements' energies, it missed measured formation enthalpies by 0.04 eV per atom on average, but, partly against estimated enthalpies, it put some halides 0.05 to 0.27 too low."}, "notes": ["A learned potential took the relaxation's first steps, and DFT finished it. No distortion of lower symmetry was looked for, except any that an order of spins or orbitals brings, so the crystal may be unstable against one.", "The values with spin–orbit coupling rest on a further run, with no atom moved and the spins started along c. All the others leave it out.", "The hull is built from a list of measured and predicted phases of these elements, in the same method. Most of those were relaxed by a learned potential and then loosely by DFT, which in a few left the potential's cell as it was.", "The energies of the metals with a U, and of O₂, F₂ and Cl₂, each have a shift that is fitted to measured formation enthalpies.", "In our tests on halides, partly against estimated enthalpies, the method favoured trivalent Np too much, by up to 0.25 eV per atom, which bears on the energy above the hull.", "The states at the Fermi level are averaged over about 0.1 eV.", "A label such as Tl1 counts that element's sites, in the structure's order.", "The formation energy is relative to hcp Tl, Np's fitted energy and solid I₂.", "Our list of phases has no other structure of this formula, so none was compared.", "The moments on neptunium are the spins alone, without the orbital moment, which opposes the spin and is usually as large or larger. The real moments on neptunium, and their order, may be quite different, or they may vanish.", "Neptunium has no stable isotope, so this crystal is radioactive.", "The formation energy isn't corrected for spin–orbit coupling.", "r²SCAN+U can choose the wrong magnetic order, or give one to a crystal that really has none."], "caution": "Some of these results are doubtful; see the notes after them.", "values": {"formation_energy_eV_per_atom": -0.806, "energy_above_hull_meV_per_atom": 70, "band_gap_eV": 0.0, "states_at_fermi_level_per_eV_per_atom": 0.34, "unenhanced_sommerfeld_coefficient_mJ_per_K2_per_mol_of_atoms": 0.81, "density_g_per_cm3": 5.44, "volume_Å3_per_atom": 47.43, "magnetic_order": "ferromagnetic", "kind_of_order_is_decided_in_this_method": false, "net_moment_μB_per_formula_unit": 2.96, "band_gap_with_spin_orbit_eV": 0.0, "states_at_fermi_level_with_spin_orbit_per_eV_per_atom": 0.35, "dimensions_of_bonding": 3, "is_polar": false, "nearest_neighbours_Å": {"Np–I": 3.02, "Tl–I": 3.13}, "neighbours": {"Tl1": "6 I (4 at 3.49 and 2 at 3.51 Å) [TlI₆ octahedron, angles 77 to 103°]", "Tl2": "6 I (2 at 3.13, 2 at 3.39 and 2 at 3.48 Å) [TlI₆ octahedron, uneven bonds, angles 78 to 100°]", "Np": "6 I at 3.02 Å [NpI₆ octahedron]", "I1": "3 Tl (2 at 3.13 and 1 at 3.51 Å, the nearest two 172° apart)", "I2": "1 Np at 3.02 Å and 2 Tl at 3.48 Å", "I3": "1 Np at 3.02 Å and 2 Tl at 3.39 and 3.49 Å"}, "lowest_mixture_of_other_formulas": [{"formula": "Tl2NpI6", "space_group": "P2_1/c", "share_of_atoms": 0.75, "formation_energy_eV_per_atom": -0.995, "structure_is_from": "Alexandria"}, {"formula": "TlI3", "space_group": "Pnma", "share_of_atoms": 0.167, "formation_energy_eV_per_atom": -0.398, "structure_is_from": "the Materials Project"}, {"formula": "TlI", "space_group": "Cmcm", "share_of_atoms": 0.083, "formation_energy_eV_per_atom": -0.754, "structure_is_from": "the Materials Project"}], "energy_above_that_mixture_meV_per_atom": 70}, "structure": {"cell": {"a": 8.933, "b": 13.174, "c": 9.673}, "sites": [["Tl", "2a", 0, 0, 0], ["Tl", "4k", 0.25, 0.25, 0.774], ["Np", "2d", 0, 0, 0.5], ["I", "4g", 0, 0.2663, 0], ["I", "4h", 0, 0.229, 0.5], ["I", "8l", 0.2422, -0.0037, 0.7174]], "relaxed_in": "r²SCAN+U (U = 1 eV on Np)", "before_relaxation": {"source": "a calculated one from the Alexandria database", "space_group": "C222", "cell": {"a": 9.304, "b": 13.731, "c": 9.843}, "sites": [["Tl", "2a", 0, 0, 0], ["Tl", "4k", 0.25, 0.25, 0.7766], ["Np", "2d", 0, 0, 0.5], ["I", "4g", 0, 0.2536, 0], ["I", "4h", 0, 0.2148, 0.5], ["I", "8l", 0.228, 0, 0.7123]]}}, "notes_on_the_results": {"notes": ["Another state ties with parallel spins, which are shown by convention.", "Through its 6 I, Tl1 shares edges with 4 Tl and 2 Np. Through its 6 I, Tl2 shares edges with 2 Tl and 2 Np, and corners with 4 Tl (Tl–I–Tl 171 to 172°). Through its 6 I, Np shares edges with 6 Tl.", "The magnetic order is undecided, since the lowest states are too close to rank with confidence. The spins lie 8.0 Å or more apart and hardly couple, so they would be paramagnetic at all but the lowest temperatures.", "Occupations of the f shells' natural orbitals, out of 1 for each spin, with U = 1 eV on Np: Np, majority 1.00 × 3, 0.21, 0.20, 0.19, 0.00 and minority 0.09, 0.08 × 2, 0.02 × 3, 0.00. These 5f orbitals are found without spin–orbit coupling, which would mix them, so the real states are combinations of them.", "The electrons with a U may settle in several states, and this is the lowest that a search found in this cell.", "The crystal comes out as a metal with its U, which suits insulators: a U favours moments, and an order of charges or orbitals that would open a gap can be missed."]}, "run_times": {"relaxation_and_ground_state": ["The learned potential PET-OMat, first guess at the structure, which DFT may not use (12 atoms): 9 s on 4 vCPUs (Intel Xeon).", "r²SCAN+U single point, 8 runs (12 atoms, spin-polarised): from 69 s (16 k-points, light settings) to 4.2 min (64 k-points, light settings) on 4 vCPUs (Intel Xeon), summing to 24 min.", "r²SCAN+U single point, 5 runs (24 atoms, spin-polarised, light settings): from 71 s (24 k-points) to 2.0 min (32 k-points) on 16 vCPUs (Intel Xeon), summing to 8.3 min.", "r²SCAN+U search for the lowest filling of the orbitals, 2 runs (12 atoms, 8 k-points, spin-polarised, light settings): 98 s to 14 min each on 4 vCPUs (Intel Xeon).", "r²SCAN+U relaxation, 3 runs (spin-polarised): from 5.4 min (12 atoms, 180 k-points, 3 steps) to 26 min (24 atoms, 90 k-points, 3 steps) on 16 vCPUs (Intel Xeon), summing to 48 min.", "r²SCAN+U single point with band energies (12 atoms, 180 k-points, bands at 78 k-points, spin-polarised): 5.8 min on 16 vCPUs (Intel Xeon).", "r²SCAN+U single point with density of states (12 atoms, 45 k-points, 360-point k-mesh for the density of states, spin-polarised): 2.0 min on 16 vCPUs (Intel Xeon).", "r²SCAN+U+SOC single point with density of states (12 atoms, 45 k-points, 360-point k-mesh for the density of states): 17 min on 16 vCPUs (Intel Xeon).", "Together these used 24 vCPU-hours."]}}